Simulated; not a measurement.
{"formula": "La3Rh4Sn13", "space_group": "Pm-3n", "property": "plasma frequency and Fermi velocity", "method": {"name": "r²SCAN", "program": "The DFT code and BoltzTraP2 26.3.1", "known_error": "In our tests on 28 metals, its plasma frequencies missed the measured ones by 13% in the median and were mostly too high, most of all in the magnets Fe and FeSn, at 1.7 and 2.6 times the measured."}, "notes": ["BoltzTraP2 interpolated the bands from 168 irreducible k-points. The sums over the Fermi surface are at 300 K, without spin–orbit coupling. The plasma frequency is Drude's, unscreened. All electrons are taken to have one mean free path λ, which isn't calculated. Correlations that make electrons heavier are left out."], "structure": {"cell": {"a": 9.808}, "sites": [["La", "6c", 0.25, 0, 0.5], ["Rh", "8e", 0.25, 0.25, 0.25], ["Sn", "2a", 0, 0, 0], ["Sn", "24k", 0, 0.1536, 0.3052]], "relaxed_in": "r²SCAN", "starting_structure": "a measured one from the Crystallography Open Database"}, "values": {"plasma_frequency_eV": 1.94, "rms_fermi_velocity_1e5_m_per_s": 3.6, "resistivity_times_mean_free_path_1e-16_ohm_m2": 48.8}, "ground_state": {"method": "r²SCAN", "program": "dft", "energy_above_hull_meV_per_atom": 0, "magnetic_order": "none"}, "notes_on_the_results": {"notes": ["On their own k-mesh, these sums have 0.26 states per eV and atom at the Fermi level."]}, "run_times": {"this_property": ["r²SCAN single point with band energies, 9 runs (40 atoms, 54 k-points): from 23 s (bands at 10 k-points) to 6.7 min (bands at 320 k-points) on 16 vCPUs, summing to 24 min.", "BoltzTraP2, band interpolation and Boltzmann transport, 5 runs (40 atoms): from 2 s (10 bands, 10 irreducible k-points) to 4 s (11 bands, 168 irreducible k-points) on 4 vCPUs (AMD EPYC), summing to 13 s.", "Together these used 6.5 vCPU-hours."]}}